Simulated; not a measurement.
{"molecule": "NbS", "what": "The cross section and rate for the ionisation of niobium monosulfide by electrons, with its polarisability, in the gas", "formula": "NbS", "about": "Each species is calculated as one molecule in vacuum, in its lowest form found. Molecules are chosen to fill series, and some have never been made.", "series": ["The ions of MS, in the gas", "The ions of NbX (X doubly bound), in the gas"], "method": {"structure": "The lowest form found of the neutral, a quartet, from starts that the learned potential OrbMol-v2 proposed. It was relaxed in ωB97X-D3(BJ), in PySCF.", "cross_section": "The binary-encounter-Bethe (BEB) model of Kim and Rudd (Phys. Rev. A 50, 3954), a formula with no fitted constant, on the binding and kinetic energies of Hartree–Fock orbitals from PySCF 2.15.1. Those are in def2-TZVP. The level with the largest share (94%) of the orbital that ωB97X-D3(BJ)'s ion lacks is moved to ωB97M-V's vertical ionisation energy, as is any that lies above that, and the others keep Hartree–Fock's energies, which are often too deep. The rates depend strongly on those levels, so they're rougher than the peak. It's the total over all the ions that a collision gives, but leaves out excitation followed by autoionisation. Orbitals of like energies are listed together. Atoms beyond Ne have that basis uncontracted, and SBKJC core potentials, after Huo and Kim (Chem. Phys. Lett. 319, 576). Ionisation from those cores is left out.", "on_G₀W₀'s_levels": "The same sum, on ωB97X-D3(BJ)'s orbitals in that basis, with their binding energies from PySCF's G₀W₀ (density-fitted, by analytic continuation), and with no level moved. Each estimates a band of the photoelectron spectrum, without spin–orbit coupling, though beyond about 20 eV a real band often breaks up into satellites. Levels that DFT puts deeper than 40 eV only keep DFT's energies, and are marked so. A level's make-up is Löwdin's, in the free atoms' orbitals. Each spin has levels of its own, which only roughly stand for the ion's multiplets.", "dipole_and_polarisability": "ωB97M-V without its VV10 term, in PySCF, with all electrons in x2c-TZVPPall and diffuse functions. The polarisability is the electronic part alone, from the dipole in small static fields."}, "checks_against_measurements": ["On 1 measured peak cross section of a transition metal's compound, BEB on Hartree–Fock's levels is off by 0.30 Å² (2.0%), but that is too few to judge. BEB on G₀W₀'s levels is off by 9.7%.", "The rates, and the cross sections away from the peak, aren't checked.", "On 23 measured first photoelectron bands of transition metals' compounds (mostly closed shells), G₀W₀ is off by a mean of 0.25 eV (2.6%) and at most 0.7 eV, which passes the limit of 5% that was set beforehand. Their deeper levels aren't checked.", "On 16 measured polarisabilities (of hydrides, halides, three metallocenes and OsO4), ωB97M-V is off by a mean of 0.31 Å³ (3.6%), which passes the limit of 6% that was set beforehand, as do its trends. It had no case like this one, so this counts as unchecked."], "doubts": ["Some of these results are doubtful; see the notes after them."], "vertical_ionisation_energy_eV": {"ωB97M-V": 7.15, "PBE0-D3(BJ)": 7.38, "r²SCAN-D4": 7.58, "B2GP-PLYP-D3(BJ)": 7.25, "CCSD(T)": 7.29}, "Hartree–Fock_orbitals_[binding_eV,kinetic_eV,electrons]": [[7.6, 15.9, 1, "moved to the ionisation energy"], [9.2, 21.1, 2], [9.4, 44.4, 2], [9.9, 18.7, 2], [10.5, 25.2, 1], [10.7, 31.8, 1], [22.0, 15.4, 1], [23.5, 14.9, 1], [42.3, 46.4, 2], [44.4, 44.1, 1], [47.4, 44.4, 3], [72.9, 31.0, 1], [76.1, 30.3, 1]], "BEB_cross_section_Å²": {"8 eV": 0.189, "10 eV": 0.879, "12 eV": 2.44, "15 eV": 4.56, "20 eV": 6.97, "30 eV": 9.39, "50 eV": 10.5, "70 eV": 10.3, "100 eV": 9.52, "200 eV": 7.07, "500 eV": 3.96, "1000 eV": 2.36}, "its_peak": {"eV": 54, "Å²": 10.6}, "BEB_rate_coefficient_for_Maxwellian_electrons_m³_per_s": {"kT = 2 eV": {"value": 1.2e-15, "with_the_methods'_highest_and_lowest_ionisation_energies": [1.1e-15, 1.2e-15]}, "kT = 3 eV": {"value": 6.6e-15, "with_the_methods'_highest_and_lowest_ionisation_energies": [6.1e-15, 6.6e-15]}, "kT = 5 eV": {"value": 3e-14, "with_the_methods'_highest_and_lowest_ionisation_energies": [2.8e-14, 3e-14]}, "kT = 10 eV": {"value": 1.1e-13, "with_the_methods'_highest_and_lowest_ionisation_energies": [1.1e-13, 1.1e-13]}}, "on_G₀W₀'s_levels": {"G₀W₀_levels_[binding_eV,kinetic_eV,electrons,make-up]": [[7.4, 17.6, 1, "64% Nb 5s, 23% Nb 4d"], [7.5, 43.7, 2, "99% Nb 4d"], [9.5, 21.0, 4, "74% S 3p, 25% Nb 4d"], [10.0, 26.5, 1, "73% S 3p"], [10.3, 30.1, 1, "62% S 3p, 30% Nb 4d"], [19.3, 14.9, 2, "84% S 3s"], [38.5, 45.9, 2, "100% Nb 4p"], [41.3, 44.7, 3, "99% Nb 4p", "DFT's"], [41.8, 44.4, 1, "97% Nb 4p", "DFT's"], [65.1, 31.0, 1, "98% Nb 4s", "DFT's"], [66.6, 30.9, 1, "99% Nb 4s", "DFT's"]], "BEB_cross_section_Å²": {"8 eV": 0.208, "10 eV": 1.21, "12 eV": 2.96, "15 eV": 5.18, "20 eV": 7.7, "30 eV": 10.3, "50 eV": 11.6, "70 eV": 11.4, "100 eV": 10.4, "200 eV": 7.73, "500 eV": 4.32, "1000 eV": 2.57}, "its_peak": {"eV": 54, "Å²": 11.6}, "BEB_rate_coefficient_for_Maxwellian_electrons_m³_per_s": {"kT = 2 eV": 1.5e-15, "kT = 3 eV": 7.8e-15, "kT = 5 eV": 3.4e-14, "kT = 10 eV": 1.2e-13}, "agreement": "Its first level, at 7.44 eV, is 4% above ωB97M-V's vertical ionisation energy. Its peak is 10% above that on Hartree–Fock's levels, and its rate at kT = 3 eV is 18% above theirs."}, "in_ωB97M-V": {"dipole_moment_D": 5.32, "mean_polarisability_Å³": 15.6}, "atoms_in_ωB97X-D3(BJ)_Å": "Nb 0.000 0.000 0.000; S -2.087 0.056 -0.319", "notes_on_the_results": {"doubts": ["In the reference determinant of B2GP-PLYP-D3(BJ), NbS⁺ at the neutral's structure is a mixture of spins (⟨S²⟩ is 2.24, against 2.00 for a pure triplet), which makes B2GP-PLYP-D3(BJ) less sure."]}, "run_times": ["ωB97X-D3(BJ) relaxations of a neutral species, with its vibrations, and its single points in four functionals and with spin–orbit coupling, and its ions at that structure, its Hartree–Fock orbitals and its dipole in small fields, in PySCF (2 atoms): 240 s on 4 vCPUs (AMD EPYC).", "ωB97X-D3(BJ) single points of a neutral and its cation, with the neutral's Hartree–Fock orbitals and G0W0 levels, in PySCF (2 atoms): 18 s on 4 vCPUs (AMD EPYC)."]}